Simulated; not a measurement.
{"formula": "AcNpO5", "space_group": "Immm", "property": "electric field gradients and quadrupole couplings", "method": {"name": "r²SCAN", "program": "dft", "known_error": "In our tests on 74 crystals, 83 quadrupole couplings of various elements lay typically 10% from the measured ones, and within 25% four times in five, though small ones can be far off."}, "notes": ["The gradients are for atoms at rest. Vzz is the tensor's principal value of largest size. A coupling is the size of eQVzz/h, for the isotope's tabulated quadrupole moment Q (Stone, IAEA, INDC(NDS)-0833, 2021). A site's number counts its element's sites in the structure's order. The gradients are calculated with harder PAW data than usual, which can change the gradients at elements other than Np by about a tenth.", "Spin–orbit coupling is left out, which can move the gradients at and beside Np. In our tests it moved some heavy elements' by next to nothing, and Bi's in Bi₂Se₃ by over half.", "The remaining notes are on the crystal's structure and ground state.", "Where empty 5f levels set the gap, that in r²SCAN can be far narrower than a hybrid functional's, and we haven't tested it against measurement.", "With spin–orbit coupling a gap in r²SCAN is usually too narrow, so it needn't be nearer the real one than the gap without."], "caution": "Some of these results are doubtful; see the notes after them.", "structure": {"cell": {"a": 4.241, "b": 6.831, "c": 8.757}, "sites": [["Ac", "2a", 0, 0, 0], ["Np", "2c", 0.5, 0.5, 0], ["O", "2d", 0.5, 0, 0.5], ["O", "4h", 0, 0.2949, 0.5], ["O", "4i", 0, 0, 0.2845]], "relaxed_in": "r²SCAN", "starting_structure": "a calculated one from the Alexandria database"}, "values": {"sites": {"Ac": {"Vzz_1e21_V_per_m2": 38.7, "asymmetry": 0.86}, "Np": {"Vzz_1e21_V_per_m2": 55.4, "asymmetry": 0.5, "Vzz_axis": "along c (towards a neighbouring O)"}, "O1": {"Vzz_1e21_V_per_m2": -4.18, "asymmetry": 0.6, "isotope": "17O", "quadrupole_coupling_size_MHz": 2.59, "highest_NQR_line_MHz": 0.731}, "O2": {"Vzz_1e21_V_per_m2": 3.15, "asymmetry": 0.87, "isotope": "17O", "quadrupole_coupling_size_MHz": 1.95, "highest_NQR_line_MHz": 0.527}, "O3": {"Vzz_1e21_V_per_m2": 4.05, "asymmetry": 0.2, "isotope": "17O", "quadrupole_coupling_size_MHz": 2.51, "highest_NQR_line_MHz": 0.746}}}, "ground_state": {"method": "r²SCAN", "program": "dft", "energy_above_hull_meV_per_atom": 0, "magnetic_order": "none"}, "notes_on_the_results": {"notes": ["Where the asymmetry is near 1, Vzz's sign and axis say little."]}, "run_times": {"this_property": ["r²SCAN single point with electric field gradients (7 atoms, 288 k-points, 800 eV cutoff): 30 s on 4 vCPUs (AMD EPYC)."]}}